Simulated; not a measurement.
{"series": "The resistance of the (10-12)[1-210] symmetric tilt boundary in hcp conductors", "what_changes": "the conductor, and with it any crystal structure and the boundary's lowest form, such as which element lies on its plane", "about": "These values are gathered from the members' own records, and the series may have further members that aren't given here. A pair of members is compared in the methods that have both. The methods disagree on it if two put it in opposite orders, each by more than any stated margin, and it's otherwise too close to tell if one is within that margin. Signs are counted likewise. A percentage is null where the mean size is within the margin. Agreement between methods doesn't show that they're right.", "quantities": [{"quantity": "the specific resistance at 300 K, in fΩ m²", "methods_and_checks": [{"for": ["Co (hcp)"], "about": "The resistance leaves out the perfect crystals' ballistic one. In a magnet each spin's resistance is found alone, and the two are combined in parallel. This method missed its lab check. As a share of what measured polycrystals show for each boundary crossed, which is itself uncertain by up to twofold, the median resistance of clean coincidence boundaries was about 90% in Al, 20% in Cu and 20% in Ni. Against less certain measurements it was about 50% in Au and 80% in Mo. Aluminium's coherent twin resisted 9 times as much as in its one measurement, in each of two programs. Earlier studies by this method missed too, as real boundaries in bulk metals resisted more than the calculated ones."}, {"for": ["Hf (hcp)", "Os (hcp)", "Re (hcp)"], "about": "Landauer transmission from plane-wave DFT, in r²SCAN, PBEsol, LAK (the meta-GGA of Lebeda, Aschebrock and Kümmel) and PBEsol+SOC (with spin–orbit coupling), across one flat, ordered boundary that r²SCAN relaxed from potentials' proposals. The resistance leaves out the perfect crystals' ballistic one. This method missed its lab check. As a share of what measured polycrystals show for each boundary crossed, which is itself uncertain by up to twofold, the median resistance of clean coincidence boundaries was about 90% in Al, 20% in Cu and 20% in Ni. Against less certain measurements it was about 50% in Au and 80% in Mo. Aluminium's coherent twin resisted 9 times as much as in its one measurement, in each of two programs. Earlier studies by this method missed too, as real boundaries in bulk metals resisted more than the calculated ones."}, {"for": ["Ru (hcp)", "Ti (hcp)"], "about": "Landauer transmission from plane-wave DFT, in r²SCAN, PBEsol and LAK (the meta-GGA of Lebeda, Aschebrock and Kümmel), across one flat, ordered boundary that r²SCAN relaxed from potentials' proposals. The resistance leaves out the perfect crystals' ballistic one. This method missed its lab check. As a share of what measured polycrystals show for each boundary crossed, which is itself uncertain by up to twofold, the median resistance of clean coincidence boundaries was about 90% in Al, 20% in Cu and 20% in Ni. Against less certain measurements it was about 50% in Au and 80% in Mo. Aluminium's coherent twin resisted 9 times as much as in its one measurement, in each of two programs. Earlier studies by this method missed too, as real boundaries in bulk metals resisted more than the calculated ones."}], "members": [{"member": "Co (hcp)"}, {"member": "Hf (hcp)", "r²SCAN": 1.04, "PBEsol": 1.07, "LAK": 1.05, "PBEsol+SOC": 1.15}, {"member": "Os (hcp)", "note": "In the transmission's longer slab r²SCAN leaves a force of 0.16 eV/Å on a relaxed atom.", "r²SCAN": 0.785, "PBEsol": 0.768, "LAK": 0.833, "PBEsol+SOC": 0.798}, {"member": "Re (hcp)", "r²SCAN": 0.628, "PBEsol": 0.6, "LAK": 0.701, "PBEsol+SOC": 0.813}, {"member": "Ru (hcp)", "note": "In the transmission's longer slab r²SCAN leaves a force of 0.14 eV/Å on a relaxed atom.", "r²SCAN": 0.544, "PBEsol": 0.543, "LAK": 0.55}, {"member": "Ti (hcp)", "r²SCAN": 0.898, "PBEsol": 0.891, "LAK": 0.952}]}]}